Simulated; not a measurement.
{"formula": "Hf2Se3S3", "space_group": "Pm", "property": "Raman spectrum", "method": {"name": "harmonic modes at Γ, from force constants by displacements in r²SCAN+rVV10, and Born charges and Raman tensors by perturbation theory in r²SCAN, with Placzek's formula for a powder's areas at 532 nm and 300 K, off resonance", "program": "The DFT code, with our own scripts for the modes, their symmetries and their areas", "known_error": "In our tests on 40 insulators, half of 110 measured Raman lines were met within 1.4%, and nine in ten within 7%; the line of largest area was the one that is measured strongest in 8 of 10 crystals (whose spectra we took from memory), and no efficiency was set against a measured one."}, "notes": ["Strongest means of largest area. Widths aren't calculated, and a narrow line may stand taller.", "Only a few kinds of bond are examined in naming a mode's motion, so it may also stretch others.", "Polar modes are given at their transverse frequencies, with only the Raman area that is scattered within about 15 cm⁻¹ of those. Their longitudinal and oblique waves scatter at other frequencies, and are left out of the lines, the total and the shares.", "Stability away from Γ wasn't calculated.", "The values leave out spin–orbit coupling."], "caution": "Some of these results are doubtful; see the notes after them.", "structure": {"cell": {"a": 5.304, "b": 3.669, "c": 9.308, "beta": 97.9}, "sites": [["Hf", "1a", 0, 0, 0], ["Hf", "1b", 0.425, 0.5, 0.6785], ["Se", "1a", 0.1709, 0, 0.4957], ["Se", "1a", 0.4748, 0, 0.8953], ["Se", "1b", 0.9495, 0.5, 0.7838], ["S", "1a", 0.5958, 0, 0.5216], ["S", "1b", 0.238, 0.5, 0.1625], ["S", "1b", 0.8454, 0.5, 0.1655]], "relaxed_in": "r²SCAN+rVV10", "starting_structure": "a calculated one from the Materials Project"}, "values": {"lines_allowed_by_symmetry": 21, "strongest_line_cm-1": 410, "strongest_line_percent_of_area": 44, "strongest_line_efficiency_1e-9_per_cm_per_sr": 9300, "total_efficiency_1e-9_per_cm_per_sr": 21000, "lines": [{"frequency_cm-1": 65, "symmetry": "A′", "area_percent_of_strongest": "<1", "kinetic_energy_and_motion": "Hf 52%, Se 28%, S 20%"}, {"frequency_cm-1": 72, "symmetry": "A″", "area_percent_of_strongest": "<1", "kinetic_energy_and_motion": "Hf 59%, Se 28%"}, {"frequency_cm-1": 89, "symmetry": "A′", "area_percent_of_strongest": 5, "kinetic_energy_and_motion": "Se 54%, S 25%, Hf 21%"}, {"frequency_cm-1": 94, "symmetry": "A″", "area_percent_of_strongest": 4, "kinetic_energy_and_motion": "Se 60%, S 24%, Hf 16%; turns SeS groups"}, {"frequency_cm-1": 113, "symmetry": "A′", "area_percent_of_strongest": 11, "kinetic_energy_and_motion": "Hf 61%, S 28%"}, {"frequency_cm-1": 116, "symmetry": "A′", "area_percent_of_strongest": 5, "kinetic_energy_and_motion": "S 71%, Hf 18%"}, {"frequency_cm-1": 137, "symmetry": "A″", "area_percent_of_strongest": 11, "kinetic_energy_and_motion": "Se 94%; stretches Hf–Se"}, {"frequency_cm-1": 143, "symmetry": "A″", "area_percent_of_strongest": 3, "kinetic_energy_and_motion": "S 91%; turns S₂ groups"}, {"frequency_cm-1": 144, "symmetry": "A″", "area_percent_of_strongest": "<1", "kinetic_energy_and_motion": "Se 71%, Hf 16%; stretches Hf–Se"}, {"frequency_cm-1": 161, "symmetry": "A′", "area_percent_of_strongest": 2, "kinetic_energy_and_motion": "Se 78%; stretches Hf–Se"}, {"frequency_cm-1": 189, "symmetry": "A′", "area_percent_of_strongest": 4, "kinetic_energy_and_motion": "Se 68%, Hf 24%; stretches Hf–Se"}, {"frequency_cm-1": 199, "symmetry": "A″", "area_percent_of_strongest": 2, "kinetic_energy_and_motion": "S 67%, Hf 26%; stretches Hf–S"}, {"frequency_cm-1": 206, "symmetry": "A′", "area_percent_of_strongest": 7, "kinetic_energy_and_motion": "Se 85%; stretches Hf–Se"}, {"frequency_cm-1": 213, "symmetry": "A′", "area_percent_of_strongest": 4, "kinetic_energy_and_motion": "Se 86%; stretches Hf–Se"}, {"frequency_cm-1": 213, "symmetry": "A″", "area_percent_of_strongest": 2, "kinetic_energy_and_motion": "S 76%, Hf 23%; shifts S₂ groups"}, {"frequency_cm-1": 227, "symmetry": "A′", "area_percent_of_strongest": 2, "kinetic_energy_and_motion": "Se 69%, Hf 27%; stretches Hf–Se"}, {"frequency_cm-1": 239, "symmetry": "A′", "area_percent_of_strongest": 39, "kinetic_energy_and_motion": "S 65%, Hf 20%, Se 16%; stretches Hf–S"}, {"frequency_cm-1": 252, "symmetry": "A′", "area_percent_of_strongest": 6, "kinetic_energy_and_motion": "S 75%, Hf 22%; stretches Hf–S"}, {"frequency_cm-1": 256, "symmetry": "A′", "area_percent_of_strongest": 5, "kinetic_energy_and_motion": "S 77%, Hf 21%; stretches Hf–S"}, {"frequency_cm-1": 410, "symmetry": "A′", "area_percent_of_strongest": 100, "kinetic_energy_and_motion": "S 77%, Se 21%; stretches Se–S"}, {"frequency_cm-1": 522, "symmetry": "A′", "area_percent_of_strongest": 18, "kinetic_energy_and_motion": "S 100%; stretches S–S"}], "optical_modes_by_where_symmetry_allows_them": {"Raman and infrared": "14A′ + 7A″"}, "mean_electronic_permittivity": 7.69}, "ground_state": {"method": "r²SCAN+rVV10", "program": "dft", "energy_above_hull_meV_per_atom": 63, "magnetic_order": "none"}, "notes_on_the_results": {"notes": ["In the vibration at 410 cm⁻¹, with the largest move of an atom taken as 0.1 Å, the first-order changes of length include +0.13 Å for Se–S (2.23 Å long), 0.00 to +0.05 Å for Hf–S (2.59 to 2.60 Å long) and −0.01 to +0.02 Å for Hf–Se (2.71 to 2.83 Å long, and changing most at 2.73).", "For the three strongest lines, the sites with at least 15% of the kinetic energy are: S1 (77%) and Se1 (21%) in the A′ line at 410 cm⁻¹; S1 (63%) and Hf2 (19%) in the A′ line at 239 cm⁻¹; S2 (50%) and S3 (50%) in the A′ line at 522 cm⁻¹. An element's sites are numbered in the structure's order.", "With a least direct gap of only 0.95 eV in r²SCAN+rVV10, the Raman strengths are rough, and in our test a gap of 1.2 eV gave ZnO the wrong strongest line. They grow fast as a gap narrows, so any error in the gap shows in them, and a laser of 2.33 eV that is near the real gap, or above it, gives other strengths, by resonance.", "The remaining notes are on the crystal's structure and ground state.", "At its size, the gap in r²SCAN+rVV10 is typically 20 to 40% too narrow, by our tests, and can be under half the real one."]}, "run_times": {"this_property": ["r²SCAN+rVV10 finite-difference Γ-point phonons with their ground state (8 atoms, 126 k-points): 9 s on one H100 GPU.", "r²SCAN DFPT permittivity and Born charges with their ground state (8 atoms, 126 k-points, 280-point k-mesh for the density and further k-points of its own for the field's response): 5.3 min on 4 vCPUs (Intel Xeon 6975P-C).", "r²SCAN DFPT Raman tensors and χ⁽²⁾ with their ground state (8 atoms, 90 k-points, 900-point k-mesh for the density and further k-points of its own for the field's response): 12 min on 16 vCPUs (AMD EPYC).", "Together these used 3.5 vCPU-hours and 9 s of an H100."]}}